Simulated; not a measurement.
{"formula": "CaCo2P2", "space_group": "I4/mmm", "property": "optical response and colour of a metal", "method": {"name": "r²SCAN", "program": "dft", "known_error": "In our tests on 21 metals, its reflectance near 633 nm missed the measured one by 4 percentage points in the median, but by 19 to 28 in copper, TiN and AuAl₂, and in an earlier test by 38 in VN."}, "notes": ["The spectrum is that of independent particles, without local fields or spin–orbit coupling. The free electrons' damping isn't calculated, but taken as 0.1 eV. The transitions between bands are smeared by 0.1 eV, and their lifetimes, which would smooth peaks and dips, are left out.", "A reflectance is a flat surface's at normal incidence, and the colour is that of its mirror reflection in daylight. They and ε are means over polarisations. The film is free-standing and has that mean ε, and the sunlight is AM1.5G. The sphere is far smaller than the wavelength, and a value for a range is a mean over photon energy. The dip is the lowest clear local minimum from 390 to 750 nm, and its place is only rough.", "These are the figures of the magnetic order that is given, and can change much with that order. The plasma energy and colour can be far off if the moments are false.", "The lowest plasmon is taken as the first energy at which ε₁ rises through zero with an ε₂ under 2, or under 5 if that zero is sharp. The strongest peak of energy loss can lie far higher. Over 8 eV ε₁ often grazes zero, so the plasmon can be many eV wide, and another zero could have counted. Its energy hasn't been tested against measurement.", "The remaining notes are on the crystal's structure and ground state.", "r²SCAN can give a metal moments that are too large, or that the real one lacks, and can choose the wrong order."], "values": {"unscreened_plasma_energy_of_free_electrons_eV": 4.4, "least_unscreened_plasma_energy_over_polarisations_eV": 4.14, "polarisation_of_plasmon_and_onset": "along c", "lowest_plasmon_eV": 18.47, "interband_onset_eV": null, "reflectance_percent": {"450 nm": 41, "550 nm": 45, "633 nm": 47, "650 nm": 45}, "permittivity_at_633_nm": {"ε1": 3.7, "ε2": 15}, "dip_in_reflectance": {"wavelength_nm": 400, "reflectance_percent": 33}, "interband_ε2": {"0.5 eV": 25, "0.75 eV": 23, "1 eV": 17, "1.25 eV": 13, "1.5 eV": 17, "2 eV": 15, "3 eV": 7.9, "5 eV": 8.2}, "colour_CIELAB": {"L*": 73, "a*": -1, "b*": 5, "C*": 5}, "sunlight_absorbed_by_an_opaque_piece_percent": 49, "daylight_through_a_10_nm_film_percent": 31, "width_of_hyperbolic_range_eV": 0.0, "absorption_of_a_small_sphere_in_water_um2_per_um3": {"400 to 700 nm": 20, "700 to 1350 nm": 8.2}, "mean_interband_ε2_from_800_to_2500_nm": 18}, "structure": {"cell": {"a": 3.84, "c": 9.528}, "sites": [["Ca", "2a", 0, 0, 0], ["Co", "4d", 0, 0.5, 0.25], ["P", "4e", 0, 0, 0.366]], "relaxed_in": "r²SCAN", "starting_structure": "a calculated one from the Materials Project"}, "ground_state": {"method": "r²SCAN", "program": "dft", "energy_above_hull_meV_per_atom": 0, "magnetic_order": "ferromagnetic"}, "notes_on_the_results": {"notes": ["The free electrons' plasma energy is 4.40 eV (4.1 across c and 4.9 along c). The plasmon is given for light polarised along c, where the crystal conducts best. That polarisation's ε₁ first rises through zero at 2.20 eV, but with an ε₂ of 8.6 that is too damped to count as a plasmon. The lowest zero that is sharp, or has little loss, is the plasmon at 18.47 eV.", "Up to 8 eV, the mean ε₂ of the transitions between bands has a local peak of 9.7 at 4.8 eV. For light polarised along c, the ε₂ of the transitions between bands is already over 1 at 0.3 eV, the lowest energy that is looked at, so no onset is given. A clear window, in which it stays under 1 just above the plasmon, is looked for only where the plasmon lies under 5 eV.", "At 633 nm, by axis, ε is 6.3 + 17i across c and −1.4 + 11i along c.", "Between 0.5 and 5 eV, a small sphere of it in water absorbs with its most prominent peak at 2.84 eV, where its cross-section for each volume is 28 μm² per μm³ and ε is −0.61 + 9.6i for the polarisation that absorbs most. By 5 eV that cross-section has risen further, to 52. The sphere's plasmon needs ε₁ near −3.5 and a small ε₂.", "From 6.34 eV to 8 eV, the highest that is looked at, ε₁ is negative for one polarisation and positive for another, and that is the widest of several such stretches. But to count as hyperbolic it has to be larger in size than ε₂ in both, and no such range is 0.05 eV wide. Within that stretch it comes nearest at 7.20 eV, where ε is 2.0 + 4.5i across c and −1.8 + 6.6i along c."]}, "run_times": {"this_property": ["r²SCAN single point with independent-particle optics (5 atoms, 1,568 k-points, 38 empty bands, spin-polarised): 10 min on 4 vCPUs (Intel Xeon)."]}}